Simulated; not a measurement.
{"formula": "CaMg3GeN4", "space_group": "Cm", "property": "point defect", "of": {"defect": "Li on Ca's site"}, "method": {"name": "r²SCAN supercell at one k-point, searched from several starting structures in PBEsol, corrected for its size, and set against HSE06's band edges", "program": "VASP 6.6.1, with our DFT code for the band edges and the permittivity, and pydefect 0.10.1 for the correction", "known_error": "Twenty-four acceptors' levels were 0.26 eV from measured ones on average, and mostly too deep, and localised holes were up to 0.8 eV too deep; formation energies were 0.5 eV off for Schottky and Frenkel pairs, nearly all in halides, and a like calculation of neutral oxygen vacancies was 0.8 eV off."}, "notes": ["Charges from +1 to −1 were calculated, in a supercell of 72 atoms whose images lie 10.6 Å apart. There, at one mean-value k-point, away from Γ, VASP relaxed nine defect structures with PBEsol, and then, with r²SCAN, the best at each charge that the defect held. A relaxation stops, often at its first step in the second functional, once it is predicted to gain under 4 meV more in the first or 8 meV in the second, and that gain is counted. One that runs out of steps may have up to 50 meV left. The size correction (after Kumagai and Oba) uses a static permittivity of 10.5 to 15.8 by axis.", "Only the nearest neighbours are listed, so longer bonds may be left out.", "The remaining notes are on the crystal's structure and ground state.", "The gap in r²SCAN is typically 20 to 30% too narrow, by our tests."], "caution": "Some of these results are doubtful; see the notes after them.", "values": {"host_band_gap_eV": 2.32, "stable_charges": [0, -1], "further_charges_may_be_stable": true, "transition_levels": [{"charges": "0/-1", "above_valence_band_eV": 0.68, "below_conduction_band_eV": 1.65}], "formation_energy_with_fermi_level_at_valence_band_top_eV": {"0": 2.18, "-1": 2.86}, "formation_energy_with_fermi_level_in_mid_gap_eV": 1.69, "growth_for_these_energies": {"chemical_potentials_from_elements_at_0_K_eV": {"Li": -0.92, "Ca": -1.6}, "in_equilibrium_with": ["the phases into which the crystal would decompose, in its place", "solid Mg₃N₂ from the Materials Project", "solid Ca₄GeN₄ from the Materials Project", "solid MgGeN₂ from the Materials Project", "solid Ca₃GeN₃ from OQMD", "solid LiCa₃Ge₂N₅ (structure by analogy)"]}, "unpaired_electrons": {"0": 1, "-1": 0}}, "structure": {"cell": {"a": 11.378, "b": 3.296, "c": 8.249, "beta": 131.99}, "sites": [["Ca", "2a", 0, 0, 0], ["Mg", "2a", 0.1413, 0, 0.7886], ["Mg", "2a", 0.3381, 0, 0.5367], ["Mg", "2a", 0.7895, 0, 0.152], ["Ge", "2a", 0.5856, 0, 0.3785], ["N", "2a", 0.1395, 0, 0.5378], ["N", "2a", 0.3815, 0, 0.1127], ["N", "2a", 0.5566, 0, 0.8377], ["N", "2a", 0.7257, 0, 0.333]], "relaxed_in": "r²SCAN", "starting_structure": "a calculated one, made by putting other elements into a structure from the Materials Project or the Crystallography Open Database and relaxing it with the learned potential PET-OMat"}, "ground_state": {"method": "r²SCAN", "program": "our DFT code", "energy_above_hull_meV_per_atom": 47, "magnetic_order": "none"}, "notes_on_the_results": {"notes": ["Aligned by the mean electrostatic potential, HSE06's valence-band top lies 0.59 eV below r²SCAN's, and its conduction-band bottom 0.12 eV above r²SCAN's, whose gap is 1.62 eV with the supercell's settings. Unless it is said below, a deep level stays put while those edges move, so its depth changes by that edge's shift.", "At the level (0/−1) the hole is localised on and around one N (one with 1 Ca, 1 Li and 4 Mg neighbours), though it is at the point of spreading. Its energy is taken from the orbital that it empties, in the distorted cell with that orbital filled, since r²SCAN would spread it out, and moves with the valence-band top from r²SCAN to HSE06. In our tests holes that spread this far over their neighbours came out 0.2 to 0.3 eV too deep in a cell of the usual size. It isn't known whether the defect can turn positive, since no starting structure put a second hole into the first one's distortion.", "At a charge of −1, it has 4 N at 2.21 to 2.85 Å and 1 Mg at 2.69 Å, where Ca had 6 N at 2.47 to 2.72 Å (of which 2 N are now 3.03 Å away), and lies 0.4 Å off the site. At a charge of 0 the defect has the localised hole. 33% of its orbital is on one N, with 52% in all on three more N, up to 6.5 Å away. The first N's 4 bonds to Mg, of 2.01 to 2.11 Å, lengthen by between 0.03 and 0.06 Å, its bond to Li, of 2.22 Å, lengthens by 0.21 Å, and its bond to Ca, of 2.42 Å, lengthens by 0.08 Å.", "By these energies the crystal can't form from N₂ at 1000 K and 1 bar (−1.03 eV for N), so, of the growths that its competing phases allow, the one that needs the least of that gas is taken, whether or not it is the best. These energies put the crystal 23 meV per atom above its competing phases of other formulas, which is within the functional's error, so it is taken as level with them, which narrows the chemical potentials' range or fixes them.", "The following capture's numbers are only for information, and aren't settled, since the carrier is loosely trapped, and in GaN such a one's emission came out 0.8 eV too low. At a charge of 0 the defect can capture an electron from the conduction-band bottom, which frees 1.64 eV. The atoms then move, by 1.5 amu^½ Å in mass-weighted distance, and give 0.73 eV to phonons, so the emission peaks at 0.91 eV. Of that relaxation, 0.23 eV is the correction for the cell's size, mostly for the ions' polarisation beyond it. The motion and its forces are only those within the cell. By the forces that set off that motion, the phonons' mean energy is 56 meV, and so the Huang–Rhys factor is 13. That makes the band 0.47 eV wide at half its height in the cold, and 0.53 eV at 300 K. The two states' parabolas cross 0.28 eV up, which is the classical barrier to capture without light. Any error in HSE06's gap passes into these energies.", "By this method a hole also traps itself in the perfect crystal, by perhaps 0.24 eV, so no more than the rest of its depth binds it to the defect.", "With the Fermi level at the valence-band top, the formation energy is 3.28 eV at a charge of +1. By these runs that charge is never stable, and in a larger cell the defect may not keep it.", "The remaining notes are on the crystal's structure and ground state.", "The crystal lies 47 meV per atom above another structure of this formula, one built by analogy with a form of CaMg₃SiN₄, in space group I4_1/a."]}, "run_times": {"this_property": ["Our DFT code, r²SCAN single point (9 atoms, 81 k-points): 13 s on 4 vCPUs (Intel Xeon).", "Our DFT code, HSE06 single point with band energies (9 atoms, 81 k-points, bands at 2 k-points): 62 s on 16 vCPUs (Intel Xeon).", "Our DFT code, r²SCAN single point with band energies (9 atoms, 192 k-points, bands at 4 k-points): 18 s on 4 vCPUs (Intel Xeon).", "Our DFT code, r²SCAN DFPT Γ-point phonons, permittivity and Born charges with their ground state (9 atoms, 144 k-points, further k-points of its own for the field's response): 4.3 min on 4 vCPUs (Intel Xeon Platinum 8259CL).", "pydefect, finite-size charge corrections, 13 runs: 2 s each on 4 vCPUs, summing to 26 s.", "Its runs, timed or not, include those on the perfect crystal, and any on an element, but not those behind its hull of competing phases."]}}